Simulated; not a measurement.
{"formula": "C18H10F8N2O2", "space_group": "C2/c", "property": "relaxed structure and formation energy", "method": {"name": "r²SCAN+rVV10", "program": "dft", "known_error": "On molecular and organic crystals with hydrogen in our tests, none with a Hubbard U, it put 14 formation energies 0.1 eV per atom below their measured enthalpies, and made volumes 5% too small, on average. Its competing phases and elements may have used any of our builds. Put on one zero, their energies agreed within 0.13 meV per atom in nine of ten, but about one magnetic run in fifty ended in another state."}, "notes": ["The hull is built from a list of measured and predicted phases of these elements, in the same method. Most of those were relaxed by a learned potential and then loosely by DFT, which in a few left the potential's cell as it was.", "The formation energy leaves out zero-point energy, which matters with so much hydrogen.", "The cohesive energy is relative to free atoms, and not to free molecules.", "An organic compound can lie far above the hull and still keep, since its bonds change only over high barriers.", "The groups are judged by their atoms' distances, and leave out bonds to metals.", "A label such as C1 counts that element's sites, in the structure's order.", "The formation energy is relative to graphite, H₂ molecules, O₂ molecules, N₂ molecules and F₂ molecules.", "Our list of phases has no other structure of this formula, so none was compared.", "In a crystal of molecules, the gap in r²SCAN+rVV10 was typically 35 to 45% narrower than by G₀W₀ in our tests."], "values": {"formation_energy_eV_per_atom": -0.503, "energy_above_hull_meV_per_atom": 332, "cohesive_energy_eV_per_atom": 5.12, "band_gap_eV": 4.17, "gap_is_direct": true, "least_direct_gap_eV": 4.17, "density_g_per_cm3": 1.78, "volume_Å3_per_atom": 10.21, "magnetic_order": "none", "covalent_groups_of_non_metals_per_formula_unit": {"C18H10F8N2O2": 1}, "dimensions_of_bonding": 0, "is_polar": false, "nearest_neighbours_Å": {"C–H": 1.09, "C–O": 1.23, "C–F": 1.33, "C–N": 1.35, "C–C": 1.38}, "neighbours": {"C1, C2, C3 and C5": "1 F at 1.33 to 1.34 Å and 2 C at 1.38 to 1.39 Å", "C4": "1 H at 1.09 Å and 2 C at 1.38 and 1.40 Å (C–C–C 119°)", "C6": "3 C (1 at 1.38, 1 at 1.40 and 1 at 1.50 Å)", "C7": "1 O at 1.23 Å, 1 N at 1.35 Å and 1 C at 1.50 Å", "C8 and C9": "2 H at 1.09 to 1.10 Å (108 to 110° apart), 1 N at 1.46 Å and 1 C at 1.52 Å (N–C–C 110 to 111°)", "H1, H2, H3, H4 and H5": "1 C at 1.09 to 1.10 Å", "O": "1 C at 1.23 Å", "N": "3 C (1 at 1.35 and 2 at 1.46 Å)", "F1, F2, F3 and F4": "1 C at 1.33 to 1.34 Å"}, "lowest_mixture_of_other_formulas": [{"formula": "NH4(HF)3F", "space_group": "R3c", "share_of_atoms": 0.429, "formation_energy_eV_per_atom": -1.365, "structure_is_from": "the Materials Project"}, {"formula": "C", "share_of_atoms": 0.411}, {"formula": "CO2", "space_group": "Pa-3", "share_of_atoms": 0.075, "formation_energy_eV_per_atom": -1.384, "structure_is_from": "the Materials Project"}, {"formula": "CF4", "space_group": "C2/c", "share_of_atoms": 0.071, "formation_energy_eV_per_atom": -2.036, "structure_is_from": "the Materials Project"}, {"formula": "N2", "space_group": "P4_2/mnm", "share_of_atoms": 0.014, "formation_energy_eV_per_atom": -0.047, "structure_is_from": "the Materials Project"}], "energy_above_that_mixture_meV_per_atom": 332}, "structure": {"cell": {"a": 29.765, "b": 8.431, "c": 6.553, "beta": 96.72}, "sites": [["C", "8f", 0.0443, 0.2448, 0.0597], ["C", "8f", 0.0663, 0.3776, 0.9953], ["C", "8f", 0.0688, 0.1322, 0.1801], ["C", "8f", 0.1122, 0.3991, 0.0477], ["C", "8f", 0.1147, 0.1545, 0.2354], ["C", "8f", 0.1369, 0.2858, 0.1693], ["C", "8f", 0.1856, 0.3127, 0.2478], ["C", "8f", 0.2057, 0.2758, 0.8918], ["C", "8f", 0.2371, 0.1477, 0.827], ["H", "8f", 0.1288, 0.5042, -0.0027], ["H", "8f", 0.1708, 0.2371, 0.8574], ["H", "8f", 0.2102, 0.3838, 0.8047], ["H", "8f", 0.2303, 0.0339, 0.898], ["H", "8f", 0.2321, 0.1368, 0.6607], ["O", "8f", 0.1956, 0.3399, 0.4326], ["N", "8f", 0.2159, 0.3099, 0.1104], ["F", "8f", 0.0002, 0.2245, 0.0072], ["F", "8f", 0.0416, 0.4857, 0.8832], ["F", "8f", 0.0484, 0.0027, 0.2393], ["F", "8f", 0.1375, 0.0424, 0.3505]], "relaxed_in": "r²SCAN+rVV10", "before_relaxation": {"source": "a measured one from the Crystallography Open Database", "space_group": "C2/c", "cell": {"a": 30.158, "b": 8.911, "c": 6.574, "beta": 96.59}, "sites": [["C", "8f", 0.0471, 0.2449, 0.0532], ["C", "8f", 0.0677, 0.3737, 0.9986], ["C", "8f", 0.0718, 0.1382, 0.1631], ["C", "8f", 0.1123, 0.3967, 0.052], ["C", "8f", 0.1167, 0.1604, 0.2187], ["C", "8f", 0.1377, 0.289, 0.1644], ["C", "8f", 0.1857, 0.3178, 0.2428], ["C", "8f", 0.2061, 0.2699, 0.8923], ["C", "8f", 0.2377, 0.1514, 0.8295], ["H", "8f", 0.1257, 0.4846, 0.013], ["H", "8f", 0.1756, 0.234, 0.8653], ["H", "8f", 0.2088, 0.3601, 0.812], ["H", "8f", 0.2318, 0.0567, 0.8936], ["H", "8f", 0.2329, 0.1377, 0.6822], ["O", "8f", 0.195, 0.3548, 0.4224], ["N", "8f", 0.2161, 0.3049, 0.1102], ["F", "8f", 0.0035, 0.224, 0.0005], ["F", "8f", 0.0427, 0.4781, 0.8935], ["F", "8f", 0.0524, 0.0114, 0.2153], ["F", "8f", 0.1402, 0.0532, 0.3267]]}}, "measured": ["Measured at 291 K: a = 30.158 Å, b = 8.911 Å, c = 6.574 Å and β = 96.59° (Zhang and Lu, Acta Crystallographica E, 2007; COD 2215568). The relaxed volume is 6.9% smaller. In the measured cell, the relaxed fractional coordinates put every atom within 0.23 Å of its measured place."], "notes_on_the_results": {"notes": ["DFT reaches this structure both by itself and after a learned potential has taken the relaxation's first steps. No distortion of lower symmetry was looked for, except any that an order of spins or orbitals brings, so the crystal may be unstable against one.", "Its volume ends 7% smaller than in the measured structure from which it began. The calculation leaves out thermal and zero-point expansion.", "The strongest bonds, judged by their lengths, form separate C₁₈H₁₀O₂N₂F₈ groups, and the shortest contact between those is H–H at 2.24 Å. Between atoms other than H it is F–F at 2.80 Å.", "No moments survive from a start with parallel spins.", "The band gap is direct, at a point near k = (0.46, 0, 0.23). The valence bands are as high at a point near k = (1, 0, −0.3), to within 0.01 eV. The conduction bands are as low at Γ, to within 0.01 eV. Here k is in the reciprocal axes of the conventional cell."]}, "run_times": {"relaxation_and_ground_state": ["The learned potential PET-MAD, first guess at the structure, which DFT may not use (80 atoms): 46 s on 4 vCPUs (AMD EPYC).", "r²SCAN+rVV10 single point, 2 runs (80 atoms, 12 k-points, spin-polarised): 11 to 19 s each on 16 vCPUs.", "r²SCAN+rVV10 relaxation, 4 runs (80 atoms): from 15 s (9 k-points, 10 steps) to 29 s (48 k-points, 2 steps) on 16 vCPUs, summing to 89 s.", "r²SCAN+rVV10 single point with band energies, 3 runs (80 atoms, 12 k-points): from 17 s (bands at 11 k-points) to 42 s (bands at 59 k-points) on 16 vCPUs (Intel Xeon), summing to 93 s.", "Together these used 60 vCPU-minutes."]}}